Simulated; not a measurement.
{"formula": "LiTaO3", "space_group": "R3c", "property": "point defect", "of": {"defect": "Zr on Li's site"}, "method": {"name": "r²SCAN supercell at one k-point, searched from several starting structures in PBEsol, corrected for its size, and set against HSE06's band edges, with the energies of the states that are stable or nearly so from a larger supercell of 190 atoms", "program": "VASP 6.6.1, with our DFT code for the band edges and the permittivity, and pydefect 0.10.1 for the correction", "known_error": "Twenty-nine levels of Ti to Cu, nearly all in tetrahedral semiconductors, were 0.2 eV from measured ones on average, but both in gaps of over 3.5 eV were 0.8 too high; formation energies were 0.5 eV off for Schottky and Frenkel pairs, nearly all in halides, and a like calculation of neutral oxygen vacancies was 0.8 eV off; those tests had no larger supercell and no 4d or 5d guest."}, "notes": ["Charges from +3 to +1 were calculated, in a supercell of 80 atoms whose images lie 10.3 Å apart. There, at one mean-value k-point, away from Γ, VASP relaxed 13 defect structures with PBEsol, and then, with r²SCAN, the best at each charge that the defect held. A relaxation stops, often at its first step in the second functional, once it is predicted to gain under 4 meV more in the first or 8 meV in the second, and that gain is counted. One that runs out of steps may have up to 50 meV left. The size correction (after Kumagai and Oba) uses a static permittivity of 33 to 39 by axis.", "Where Zr has a partly filled d or f shell, its levels are less sure, since r²SCAN misplaces such a shell.", "Each charge's spin was chosen at a k-point that splits degenerate levels, and in PBEsol unless another came close there, so a higher one may be the true one. Only the nearest neighbours are listed, so longer bonds may be left out. In such a compound of Ta, HSE06's gap may be too wide as well as too narrow, and the levels' depths err with it. The edges' error also passes into the formation energies of charged states, and of those with a shallow or localised carrier.", "The remaining notes are on the crystal's structure and ground state.", "In a wide-gap oxide of Ti, V, Nb, Ta, Mo or W, the gap in r²SCAN is typically 0 to 15% below the measured edge of absorption, by our tests.", "With spin–orbit coupling a gap in r²SCAN is usually too narrow, so it needn't be nearer the real one than the gap without."], "caution": "Some of these results are doubtful; see the notes after them.", "values": {"host_band_gap_eV": 5.38, "stable_charges": null, "transition_levels": [{"charges": "+3/+2", "above_valence_band_eV": null, "below_conduction_band_eV": null}, {"charges": "+2/+1", "above_valence_band_eV": null, "below_conduction_band_eV": null}, {"charges": "+1/0", "above_valence_band_eV": null, "below_conduction_band_eV": null}], "formation_energy_with_fermi_level_at_valence_band_top_eV": {"+3": -11.64, "+2": null, "+1": -2.03, "0": null}, "formation_energy_with_fermi_level_in_mid_gap_eV": -3.56, "growth_for_these_energies": {"favours_the_defect": "most", "chemical_potentials_from_elements_at_0_K_eV": {"Zr": -2.45, "Li": -1.5}, "in_equilibrium_with": ["solid ZrO₂ from the Materials Project", "solid LiTa₄O₈ (structure by analogy)", "solid LiTaO₂ (structure by analogy)"]}, "unpaired_electrons": {"+3": 0, "+2": 1, "+1": 0}}, "structure": {"cell": {"a": 5.136, "c": 13.8}, "sites": [["Li", "6a", 0, 0, 0], ["Ta", "6a", 0, 0, 0.2168], ["O", "18b", 0.0471, 0.3437, 0.2856]], "relaxed_in": "r²SCAN", "starting_structure": "a measured one from the Crystallography Open Database"}, "ground_state": {"method": "r²SCAN", "program": "our DFT code", "energy_above_hull_meV_per_atom": 0, "magnetic_order": "none"}, "notes_on_the_results": {"notes": ["Aligned by the mean electrostatic potential, HSE06's valence-band top lies 0.73 eV below r²SCAN's, and its conduction-band bottom 0.31 eV above r²SCAN's, whose gap is 4.35 eV with the supercell's settings. These values leave out spin–orbit coupling, which narrows the ground state's gap by 0.13 eV. Unless it is said below, a deep level stays put while those edges move, so its depth changes by that edge's shift.", "With r²SCAN, VASP also relaxed the states that are stable or nearly so in a larger supercell, of 190 atoms whose images lie 13.7 Å apart, and corrected them likewise. That changed their energies by +0.13 eV at +3, +0.07 eV at +2 with the electron trapped and −0.05 eV at +1. The results include those changes, while the structures, the relaxation that follows a capture and any other state's energy are the first cell's. Counting from the valence-band top, the first cell alone gave (+3/+2) at 4.83 eV; (+2/+1) at 4.96 eV; (+1/0) not settled. Not all of that is settled. A still larger cell might move (+2/+1) and the formation energy by up to as much again, either way.", "The level (+1/0) isn't settled: at a charge of 0, its electron might trap itself in so polar a crystal, and no distortion that would trap it was calculated. It isn't known whether the defect can turn negative.", "At a charge of +3, it has 6 O at 2.04 to 2.21 Å, where Li had 6 O at 2.04 to 2.27 Å. At a charge of +1, it has 6 O at 2.08 to 2.28 Å, where Li had 6 O at 2.04 to 2.27 Å, and lies 0.3 Å off the site. At a charge of +2 the defect has the localised electron. 25% of its orbital is on one Ta, with 54% in all on five more Ta, up to 7.4 Å away. The first Ta's 6 bonds to O, of 1.90 to 2.07 Å, change by between −0.03 and +0.06 Å.", "The following capture's numbers are only for information, and aren't settled, since the energy of one of its two charges isn't. At a charge of +2 the defect can capture a hole from the valence-band top, which frees 4.76 eV. The atoms then move, by 1.5 amu^½ Å in mass-weighted distance, and give 0.53 eV to phonons, so the emission peaks at 4.24 eV. Of that relaxation, 0.40 eV is the correction for the cell's size, mostly for the ions' polarisation beyond it. The motion and its forces are only those within the cell. By the forces that set off that motion, the phonons' mean energy is 72 meV, and so the Huang–Rhys factor is 7.3. That makes the band 0.46 eV wide at half its height in the cold, and 0.49 eV at 300 K. The two states' parabolas cross 8.5 eV up, which is the classical barrier to capture without light. Any error in HSE06's gap passes into these energies.", "These further numbers aren't settled. With a calculated band mass of 1.7 free-electron masses, a hydrogen-like model would bind the electron at a charge of 0 by roughly 0.016 eV.", "At a charge of +2 the electron is loosely trapped. In our tests such ones came out up to 1.1 eV deeper than in HSE06, so that charge's energy and levels aren't settled.", "These numbers aren't settled, and are only for information. The charges that came out stable are +3, +2, +1 and 0. With the Fermi level at the valence-band top, the formation energy came out at −6.88 eV at a charge of +2 and 3.34 eV or less at 0. A bound isn't a run's energy, but that of the next charge with a weakly bound carrier added. A localised carrier's energy is from an orbital of the distorted cell without it, and moves with its band edge from r²SCAN to HSE06. Counted from the valence-band top, the runs put the level (+3/+2) at 4.76 eV and the level (+2/+1) at 4.85 eV.", "O₂ is taken as no richer than at 1000 K and 1 bar, and all else is at 0 K. With the Fermi level less than 3.88 eV above the valence-band top its energy is below zero, so it would form until it had pushed the Fermi level back.", "The functionals HSE06 and DD-RSH-CAM agree that this defect can turn positive (a donor level), and that it is stable at a charge of +3, +1 and 0. A level counts here however deep it is, and needn't dope the crystal. Further charges may be stable in each. The defect has no settled list of charges in r²SCAN. The one level that can be compared is (+3/+1): HSE06 and DD-RSH-CAM put it 89% and 84% of the way up their gaps, and differ by 5% of the gap. Levels that aren't settled in r²SCAN, HSE06 or DD-RSH-CAM are left out of this comparison, and the functionals may differ more on those. These results aren't independent: each hybrid starts from r²SCAN's structures and spins and tries no other charge, and r²SCAN takes HSE06's band edges.", "The remaining notes are on the crystal's structure and ground state.", "Learned potentials relaxed some other structures of this formula and put them higher, and DFT didn't calculate them, so one may still be lower."]}, "run_times": {"this_property": ["Our DFT code, r²SCAN single point (10 atoms, 108 k-points): 4 s on 4 vCPUs (Intel Xeon 6975P-C).", "Our DFT code, HSE06 single point with band energies (10 atoms, 4×4×4 k-mesh, bands at 3 k-points): 14 s on 16 vCPUs (Intel Xeon).", "Our DFT code, r²SCAN single point with band energies (10 atoms, 6×6×6 k-mesh, bands at 4 k-points): 6 s on 4 vCPUs (AMD EPYC 9R45).", "Our DFT code, r²SCAN DFPT Γ-point phonons, permittivity and Born charges with their ground state (10 atoms, 108 k-points, further k-points of its own for the field's response): 42 s on 4 vCPUs (Intel Xeon Platinum 8259CL).", "pydefect, finite-size charge corrections, 26 runs: 2 to 3 s each on 4 vCPUs (AMD EPYC), summing to 59 s.", "Its runs, timed or not, include those on the perfect crystal, and any on an element, but not those behind its hull of competing phases."]}}